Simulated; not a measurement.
{"formula": "Pd7Au", "space_group": "Fm-3m", "property": "electric field gradients and quadrupole couplings", "method": {"name": "r²SCAN", "program": "our DFT code", "known_error": "In our tests on 74 crystals, none a known magnet or with a U, 83 quadrupole couplings lay typically 10% from the measured ones, but small ones can be far off, and in four salts with nearly degenerate d orbitals Fe's Mössbauer splittings were mostly 1.6 to 3 times too large."}, "notes": ["The gradients are for atoms at rest. Vzz is the tensor's principal value of largest size. A coupling is the size of eQVzz/h, for the isotope's tabulated quadrupole moment Q (Stone, IAEA, INDC(NDS)-0833, 2021). A site's number counts its element's sites in the structure's order.", "Spin–orbit coupling is left out, which can move the gradients at and beside Au. In our tests it moved some heavy elements' by next to nothing, and Bi's in Bi₂Se₃ by over half.", "The gradients are those of the magnetic state, whose order, uneven filling of the orbitals or slight distortion can give a site a gradient or an asymmetry that the structure's symmetry forbids. Where it makes a site's atoms differ, the largest is given. An NQR line leaves out the hyperfine field of that order, which would split it."], "caution": "Some of these results are doubtful; see the notes after them.", "structure": {"cell": {"a": 7.879}, "sites": [["Pd", "4a", 0, 0, 0], ["Pd", "24d", 0, 0.25, 0.25], ["Au", "4b", 0.5, 0.5, 0.5]], "relaxed_in": "r²SCAN", "starting_structure": "a calculated one from the Alexandria database"}, "values": {"sites": {"Pd1": {"Vzz_1e21_V_per_m2": 0.0}, "Pd2": {"Vzz_1e21_V_per_m2": -1.98, "asymmetry": 0.17, "Vzz_axis": "along ⟨110⟩ (towards a neighbouring Au)", "isotope": "105Pd", "quadrupole_coupling_size_MHz": 31.7, "highest_NQR_line_MHz": 9.45}, "Au": {"Vzz_1e21_V_per_m2": 0.0}}}, "ground_state": {"method": "r²SCAN", "program": "our DFT code", "energy_above_hull_meV_per_atom": 5, "magnetic_order": "ferromagnetic"}, "notes_on_the_results": {"notes": ["By Löwdin's projections, Pd2's d orbitals hold 9.30 electrons, and dxy + dx²−y² − (dxz + dyz)/2 − dz² is −0.03, with z along the axis of Vzz. These counts move charge from anions to cations, so they compare only between sites with like neighbours, and to about 0.03 electron. A positive imbalance makes Vzz more positive, but uneven p orbitals, which aren't counted, often outweigh it.", "The gradient at Pd2 is what is left of large parts that cancel. In our repeats of gradients over 0.3 × 10²¹ V/m² that passed our other checks, our DFT code's and VASP's sizes differed by over a quarter at 3 of 36 sites of Pd and 12 of 55 of Pt.", "The remaining notes are on the crystal's structure and ground state.", "DFT often gives a metal weak moments that the real one lacks, so this one's may not be real."]}, "run_times": {"this_property": ["Our DFT code, r²SCAN single point with electric field gradients (8 atoms, 15×15×15 k-mesh, spin-polarised): 27 s on 16 vCPUs (AMD EPYC).", "Our DFT code, r²SCAN single point with electric field gradients (8 atoms, 12×12×12 k-mesh, spin-polarised): 54 s on 4 vCPUs (AMD EPYC).", "Our DFT code, r²SCAN single point (8 atoms, 9×9×9 k-mesh, spin-polarised): 32 s on 4 vCPUs (AMD EPYC).", "Together these used 13 vCPU-minutes."]}}